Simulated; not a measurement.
{"formula": "Ca2Ti2SnO8", "space_group": "C2/m", "property": "phonon spectrum", "method": {"name": "harmonic phonons by finite displacements in r²SCAN", "program": "The DFT code for the forces and phonopy 4.13 for the interpolation, with our own scripts for the force constants and sums", "known_error": "In our tests of r²SCAN on insulators without moments, the highest optical frequency at Γ, without any longitudinal shift, was typically 1.3% from the measured one (91 crystals) and the entropy at 298 K 1.2% (62), with nine in ten within about 6 and 4%, but one soft polar mode was 30% too low."}, "notes": ["The force constants are from frozen waves at 6 distinct wavevectors, on a superlattice that is at least 10 Å across.", "The LO–TO splitting is from Born charges and ε∞ found by perturbation theory with r²SCAN.", "The optical frequencies at Γ are without the shift of the longitudinal modes.", "The sums over the modes are given whether or not the crystal survives to each temperature, and leave out anharmonicity and thermal expansion.", "An instability between the calculated wavevectors could be missed, as could a weak one to a uniform strain.", "The Debye temperature is that of a Debye spectrum with the same mean frequency, and can lie far from the usual one, which rests on the sound waves.", "Wavevectors q are in the reciprocal axes of the conventional cell.", "The values leave out spin–orbit coupling.", "The remaining notes are on the crystal's structure and ground state.", "In a wide-gap oxide of Ti, V, Nb, Ta, Mo or W, the gap in r²SCAN is typically 0 to 15% below the measured edge of absorption, by our tests."], "caution": "Some of these results are doubtful; see the notes after them.", "structure": {"cell": {"a": 11.261, "b": 6.097, "c": 5.239, "beta": 111.3}, "sites": [["Ca", "4i", 0.2757, 0, 0.3326], ["Ti", "4g", 0, 0.269, 0], ["Sn", "2c", 0, 0, 0.5], ["O", "4i", 0.1008, 0, 0.9163], ["O", "4i", 0.3989, 0, 0.0527], ["O", "8j", 0.1064, 0.2267, 0.3835]], "relaxed_in": "r²SCAN", "starting_structure": "a calculated one from the Open Quantum Materials Database"}, "values": {"has_imaginary_modes": false, "highest_frequency_cm-1": 734, "optical_frequencies_at_gamma_cm-1": [60, 130, 147, 188, 204, 206, 210, 225, 234, 243, 249, 250, 280, 320, 326, 349, 354, 360, 377, 389, 396, 409, 421, 440, 457, 494, 525, 535, 538, 547, 576, 599, 631, 638, 644, 682], "highest_longitudinal_frequency_at_gamma_cm-1": 734, "frequencies_at_zone_boundary_cm-1": {"q = (0, 0, 1/2)": [65, 104, 107, 110, 125, 165, 175, 187, 188, 211, 222, 242, 255, 259, 262, 271, 311, 316, 332, 353, 354, 359, 406, 407, 409, 440, 459, 478, 518, 520, 535, 573, 593, 595, 618, 637, 643, 688, 692], "q = (1, 0, 0)": [65, 73, 82, 134, 139, 157, 161, 173, 198, 210, 217, 232, 240, 266, 282, 292, 298, 336, 338, 354, 363, 378, 390, 392, 407, 421, 434, 467, 516, 516, 544, 547, 553, 597, 624, 643, 648, 698, 709], "q = (1, 0, 1/2)": [69, 108, 112, 113, 115, 129, 164, 180, 192, 226, 226, 229, 249, 256, 256, 268, 296, 331, 339, 353, 359, 375, 396, 407, 409, 459, 472, 482, 494, 511, 528, 552, 559, 599, 631, 646, 653, 672, 701], "q = (1/2, 1/2, 0)": [88, 91, 119, 136, 158, 162, 182, 190, 216, 221, 232, 237, 252, 268, 278, 316, 320, 332, 336, 350, 361, 369, 383, 412, 421, 432, 444, 504, 507, 519, 531, 546, 569, 614, 627, 636, 640, 674, 712], "q = (1/2, 1/2, 1/2)": [90, 107, 140, 141, 162, 166, 172, 194, 199, 225, 230, 256, 260, 289, 291, 299, 306, 321, 329, 335, 354, 373, 392, 399, 426, 427, 458, 475, 497, 533, 546, 558, 576, 594, 623, 626, 661, 674, 696]}, "dispersion_cm-1": {"(ζ, 0, 0)": {"ζ = 0": [0, 0, 0, 60, 130, 149, 188, 206, 207, 210, 225, 234, 249, 250, 277, 315, 320, 326, 352, 357, 360, 377, 389, 404, 409, 421, 440, 457, 525, 525, 535, 547, 548, 576, 629, 638, 644, 682, 715], "ζ = 1/2*": [8, 56, 76, 100, 132, 147, 182, 188, 200, 206, 226, 230, 247, 252, 278, 308, 312, 333, 344, 357, 358, 387, 389, 390, 408, 420, 436, 461, 519, 521, 540, 546, 556, 586, 626, 641, 646, 690, 712], "ζ = 1": [65, 73, 82, 134, 139, 157, 161, 173, 198, 210, 217, 232, 240, 266, 282, 292, 298, 336, 338, 354, 363, 378, 390, 392, 407, 421, 434, 467, 516, 516, 544, 547, 553, 597, 624, 643, 648, 698, 709]}, "(0, ζ, 0)": {"ζ = 0": [0, 0, 0, 60, 147, 170, 188, 204, 210, 216, 225, 243, 249, 250, 280, 316, 320, 349, 354, 360, 377, 389, 396, 409, 421, 437, 440, 494, 498, 535, 538, 547, 576, 599, 611, 631, 644, 682, 723], "ζ = 1/2*": [77, 97, 129, 137, 141, 167, 172, 208, 215, 221, 226, 239, 257, 272, 273, 314, 322, 332, 334, 352, 357, 369, 384, 415, 419, 431, 446, 499, 510, 521, 529, 556, 561, 616, 623, 638, 644, 670, 713], "ζ = 1": [65, 73, 82, 134, 139, 157, 161, 173, 198, 210, 217, 232, 240, 266, 282, 292, 298, 336, 338, 354, 363, 378, 390, 392, 407, 421, 434, 467, 516, 516, 544, 547, 553, 597, 624, 643, 648, 698, 709]}, "(0, 0, ζ)": {"ζ = 0": [0, 0, 0, 60, 130, 150, 188, 204, 206, 210, 225, 234, 249, 250, 250, 294, 320, 326, 349, 360, 377, 386, 389, 409, 413, 421, 440, 457, 525, 535, 537, 547, 576, 599, 626, 638, 644, 682, 734], "ζ = 1/4*": [45, 65, 79, 124, 127, 143, 180, 188, 207, 213, 215, 219, 246, 258, 260, 286, 317, 322, 341, 361, 366, 381, 394, 401, 417, 427, 449, 466, 524, 526, 538, 557, 587, 599, 610, 641, 647, 682, 718], "ζ = 1/2": [65, 104, 107, 110, 125, 165, 175, 187, 188, 211, 222, 242, 255, 259, 262, 271, 311, 316, 332, 353, 354, 359, 406, 407, 409, 440, 459, 478, 518, 520, 535, 573, 593, 595, 618, 637, 643, 688, 692]}}, "density_of_states": {"bin_width_cm-1": 40, "percent_of_modes": [0, 2, 5, 6, 7, 9, 8, 6, 10, 6, 8, 4, 4, 7, 4, 5, 6, 3, 0]}, "mean_frequency_cm-1": 366, "mean_frequency_by_element_cm-1": {"Ca": 225, "Ti": 303, "Sn": 208, "O": 437}, "debye_temperature_of_the_mean_frequency_K": 702, "widest_gap_cm-1": 0, "zero_point_energy_meV_per_atom": 68.0, "vibrational_free_energy_meV_per_atom": {"50 K": 68, "100 K": 67, "200 K": 59, "298 K": 44, "600 K": -37, "1000 K": -201}, "vibrational_entropy_J_per_K_mol_atoms": {"50 K": 0.9, "100 K": 3.8, "200 K": 11.2, "298 K": 17.9, "600 K": 32.9, "1000 K": 45.0}, "isochoric_heat_capacity_J_per_K_mol_atoms": {"50 K": 2.1, "100 K": 6.9, "200 K": 14.7, "298 K": 18.9, "600 K": 23.1, "1000 K": 24.3}, "isochoric_specific_heat_at_298_K_J_per_g_K": 0.582, "mean_on_site_force_constant_N_per_m": {"Ca": 135, "Ti": 349, "Sn": 445, "O": 203}, "rms_displacement_along_one_axis_at_298_K_Å": null, "rms_displacement_along_one_axis_at_0_K_Å": null, "rms_displacement_by_axis_at_298_K_Å": null}, "ground_state": {"method": "r²SCAN", "program": "dft", "energy_above_hull_meV_per_atom": 41, "magnetic_order": "none"}, "notes_on_the_results": {"notes": ["No mode is imaginary at the wavevectors that were calculated. Between them the interpolation dips to 21i cm⁻¹ in a few modes, which is probably its own error. Calculated directly at q = (1/3, 0, 0), where it gave 21i, the lowest mode is 21 cm⁻¹.", "The zone's boundary is listed only where a wave doubles the cell. The softest mode there has 81% of its kinetic energy on Ti and 12% on O. Ti moves furthest.", "The spectrum has no gap wider than 6 cm⁻¹.", "The displacements are unsettled and may be far off, and the sums at 50 to 200 K are less sure than the rest, since they rest on the longest waves, which the interpolation makes too soft.", "The dispersion's lines are in the reciprocal axes of the conventional cell, and run from Γ up to the wave that doubles the primitive cell. A point with * is interpolated, which is least sure for the lowest branches, and can make a real mode imaginary. At ζ = 0 the longitudinal modes have their shift for that direction. Here the interpolation may well make the lowest modes too soft."]}, "run_times": {"this_property": ["r²SCAN single point, 28 runs (13 atoms): from 16 s (150 k-points) to 27 s (128 k-points) on 4 vCPUs (AMD EPYC), summing to 11 min.", "r²SCAN single point, 91 runs: from 12 s (26 atoms, 64 k-points) to 72 s (78 atoms, 25 k-points) on 16 vCPUs (AMD EPYC), summing to 33 min.", "r²SCAN DFPT permittivity and Born charges with their ground state (13 atoms, 60 k-points, further k-points of its own for the field's response): 13 s on 16 vCPUs (AMD EPYC).", "phonopy, phonon spectrum and thermal properties from given force constants (13 atoms): 7 s on 4 vCPUs (AMD EPYC).", "phonopy, phonon density of states from given force constants (13 atoms): 4 s on 4 vCPUs (AMD EPYC).", "phonopy, phonon dispersion from given force constants (13 atoms): 2 s on 4 vCPUs (AMD EPYC).", "Together these used 9.5 vCPU-hours."]}}